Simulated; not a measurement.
{"formula": "Ra3SrPo4", "space_group": "Cmmm", "property": "orbital make-up of the electronic states", "method": {"name": "r²SCAN+rVV10, with Löwdin's projections of the states", "program": "our DFT code", "known_error": "In our tests on 61 crystals, our DFT code and VASP agreed within 0.05 eV on a centre and 1 point on a share nine times in ten, but another choice of orbitals often changes a share by 10 to 60% of itself, and typically moves a centre by 0.1 eV, or by 0.3 for an early metal's d and 0.7 for a metal's p."}, "notes": ["Our DFT code projects the states on free atoms' orbitals, made orthogonal by Löwdin's method, and our own script averages over energy, so counts and shares are approximate.", "A shell's centre is the mean energy of the middle 80% of its filled states, over all its element's atoms, and its marks are the means around their 10% and 90% points. Its count includes its share of the bonds, so a formally empty shell has one too.", "Energies are from the valence-band top, and states are counted down to −17 eV. A shell may have gaps between its marks, so its centre is a mean and needn't be a level. Weight in a distant band can pull a mark far out, and the centre too.", "The shares of the highest filled and the lowest empty state are means over any states that are degenerate with them. Those within 0.3 eV can differ, since a flatter band nearby can outweigh that state.", "The rest of the states lies in shells that aren't named, such as most elements' outer s, or in no orbital, as between the atoms. Most metals' empty p shells aren't projected on, so their neighbours' counts and shares take in part of that weight.", "The empty d shells of Ra and Sr are projected on for the shares, and not for the counts.", "The d shells of Ra and Sr are wide enough to take in part of the neighbours' states, so their weight in the filled states can be too high.", "These states are calculated without spin–orbit coupling, which would split Po 6p.", "The remaining notes are on the crystal's structure and ground state.", "Nearly all the compounds of Po and Ra from which the hull is built are copies of like elements' compounds, so a missing competing phase is likelier than usual.", "Without spin–orbit coupling, the gap in r²SCAN+rVV10 of a compound of Pb, Bi or Po can be far wider than the real one, as it is in PbTe and Bi₂Te₃.", "With spin–orbit coupling a gap in r²SCAN+rVV10 is usually too narrow, so it needn't be nearer the real one than the gap without."], "values": {"filled_shells": {"Po 6p": {"electrons_per_atom": 5.4, "centre_eV": -1.0, "lower_mark_eV": -1.9, "upper_mark_eV": -0.4}}, "shares_within_0.3_eV_of_the_valence_band_top_percent": {"Po 6p": 89, "Ra 6d": 6, "Sr 4d": 1, "the rest": 3}, "shares_within_0.3_eV_of_the_conduction_band_bottom_percent": {"Ra 6d": 76, "Sr 4d": 18, "Po 6p": 3, "the rest": 3}, "shares_of_the_highest_filled_state_percent": {"Po 6p": 97, "the rest": 3}, "shares_of_the_lowest_empty_state_percent": {"Ra 6d": 80, "Sr 4d": 18, "the rest": 2}}, "structure": {"cell": {"a": 10.217, "b": 14.443, "c": 5.106}, "sites": [["Ra", "2a", 0, 0, 0], ["Ra", "4f", 0.25, 0.25, 0.5], ["Sr", "2b", 0.5, 0, 0], ["Po", "4h", 0.2629, 0, 0.5], ["Po", "4i", 0, 0.2568, 0]], "relaxed_in": "r²SCAN+rVV10", "starting_structure": "a guess, made by putting other elements into another crystal's structure, with its cell estimated from like compounds, by learned potentials and a fit to DFT's volumes"}, "ground_state": {"method": "r²SCAN+rVV10", "program": "our DFT code", "energy_above_hull_meV_per_atom": 19, "magnetic_order": "none"}, "run_times": {"this_property": ["Our DFT code, r²SCAN+rVV10 single point with density of states, 2 runs (8 atoms, 45 k-points, 539-point k-mesh for the density of states): 41 to 42 s each on 16 vCPUs (Intel Xeon).", "Of these, the runs added for the analysis of the shells (methods run: r²SCAN+rVV10) used 11 vCPU-minutes.", "Of these, the runs added for the analysis of the band edges (methods run: r²SCAN+rVV10) used 11 vCPU-minutes.", "A calculation may also rest on runs that weren't added for it."]}}